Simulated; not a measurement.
{"formula": "Sn6As2TeS3", "space_group": "C2/m", "property": "relaxed structure and formation energy", "method": {"name": "r²SCAN+rVV10", "program": "dft"}, "notes": ["A learned potential took the relaxation's first steps, and DFT finished it. No distortion of lower symmetry was looked for, except any that an order of spins or orbitals brings, so the crystal may be unstable against one.", "The values with spin–orbit coupling rest on a further run, with no atom moved. All the others leave it out.", "The hull is built from a list of measured and predicted phases of these elements, in the same method. Most of those were relaxed by a learned potential and then loosely by DFT, which in a few left the potential's cell as it was.", "The states at the Fermi level are averaged over about 0.1 eV.", "A label such as Sn1 counts that element's sites, in the structure's order.", "Our list of phases has no other structure of this formula, so none was compared."], "caution": "Some of these results are doubtful; see the notes after them.", "values": {"formation_energy_eV_per_atom": -0.251, "energy_above_hull_meV_per_atom": 89, "cohesive_energy_eV_per_atom": 3.47, "band_gap_eV": 0.0, "states_at_fermi_level_per_eV_per_atom": 0.37, "unenhanced_sommerfeld_coefficient_mJ_per_K2_per_mol_of_atoms": 0.87, "density_g_per_cm3": 5.98, "volume_Å3_per_atom": 25.13, "magnetic_order": "none", "formation_energy_with_spin_orbit_eV_per_atom": -0.242, "band_gap_with_spin_orbit_eV": 0.0, "states_at_fermi_level_with_spin_orbit_per_eV_per_atom": 0.37, "dimensions_of_bonding": 3, "is_polar": false, "nearest_neighbours_Å": {"Sn–S": 2.67, "Sn–As": 2.78, "Sn–Te": 3.05}, "neighbours": {"Sn1": "3 S (2 at 2.68 and 1 at 2.87 Å) and 3 As (1 at 2.86 and 2 at 3.02 Å) [SnS₃As₃ octahedron, angles 85 to 99°]", "Sn2": "2 As at 2.78 Å, 1 S at 2.92 Å, 1 Te at 3.33 Å and 2 Sn at 3.47 Å [SnAs₂STe, all to one side, with angles of 85, 89, 94 and 171°]", "Sn3": "3 S (1 at 2.67 and 2 at 2.86 Å), 1 As at 2.90 Å and 2 Te at 3.05 Å [SnS₃AsTe₂ octahedron, angles 84 to 93°]", "As": "6 Sn at 2.78 to 3.02 Å", "Te": "6 Sn (4 at 3.05 and 2 at 3.33 Å)", "S1": "6 Sn (4 at 2.86 and 2 at 2.87 Å)", "S2": "4 Sn (1 at 2.67, 2 at 2.68 and 1 at 2.92 Å)"}, "lowest_mixture_of_other_formulas": [{"formula": "SnS", "space_group": "Pnma", "share_of_atoms": 0.5, "formation_energy_eV_per_atom": -0.522, "structure_is_from": "the Materials Project"}, {"formula": "SnAs", "space_group": "I4mm", "share_of_atoms": 0.333, "formation_energy_eV_per_atom": -0.094, "structure_is_by_analogy": true}, {"formula": "SnTe", "space_group": "Fm-3m", "share_of_atoms": 0.167, "formation_energy_eV_per_atom": -0.283, "structure_is_from": "the Materials Project"}], "energy_above_that_mixture_meV_per_atom": 89}, "structure": {"cell": {"a": 17.464, "b": 4.062, "c": 8.574, "beta": 97.46}, "sites": [["Sn", "4i", 0.165, 0, 0.568], ["Sn", "4i", 0.1912, 0, 0.0972], ["Sn", "4i", 0.4928, 0, 0.7331], ["As", "4i", 0.3255, 0, 0.689], ["Te", "2a", 0, 0, 0], ["S", "2c", 0, 0, 0.5], ["S", "4i", 0.353, 0, 0.2359]], "relaxed_in": "r²SCAN+rVV10", "before_relaxation": {"source": "a calculated one from the Alexandria database", "space_group": "C2/m", "cell": {"a": 18.374, "b": 4.157, "c": 8.398, "beta": 103.72}, "sites": [["Sn", "4i", 0.1732, 0, 0.5728], ["Sn", "4i", 0.1755, 0, 0.0855], ["Sn", "4i", 0.4983, 0, 0.7276], ["As", "4i", 0.3348, 0, 0.6656], ["Te", "2a", 0, 0, 0], ["S", "2c", 0, 0, 0.5], ["S", "4i", 0.3303, 0, 0.1555]]}}, "notes_on_the_results": {"notes": ["The crystal's relaxation moved far from the starting structure.", "Through its 3 As and 3 S, Sn1 shares edges with 11 Sn, and corners with 4 Sn (Sn–As/S–Sn 166 to 180°). Through its 2 As, 1 Te and 1 S, Sn2 shares edges with 5 Sn, and corners with 8 Sn (Sn–As/Te/S–Sn 94 to 180°). Through its 1 As, 2 Te and 3 S, Sn3 shares edges with 10 Sn, and corners with 8 Sn (Sn–Te/S/As–Sn 97 to 180°).", "The formation energy is relative to grey Sn, grey As, trigonal Te and orthorhombic S₈.", "No lower state came from starting with parallel or opposed spins."], "on_the_method": {"known_error": "On compounds with a large volume per atom in our tests, it missed measured formation enthalpies by 0.06 eV per atom and volumes by 1.7% on average. Its competing phases and elements may have used any of our builds. Put on one zero, their energies agreed within 0.13 meV per atom in nine of ten, but about one magnetic run in fifty ended in another state."}}, "run_times": {"relaxation_and_ground_state": ["The learned potential PET-MAD, first guess at the structure, which DFT may not use (12 atoms): 11 s on 4 vCPUs (AMD EPYC).", "r²SCAN+rVV10 single point (12 atoms, 36 k-points, spin-polarised): 18 s on 4 vCPUs (AMD EPYC).", "r²SCAN+rVV10 single point, 11 runs: from 6 s (12 atoms, 108 k-points, light settings) to 21 s (24 atoms, 60 k-points, spin-polarised, light settings) on 16 vCPUs, summing to 2.3 min.", "r²SCAN+rVV10 relaxation, 2 runs (12 atoms): 44 s (144 k-points, 16 steps) and 46 s (360 k-points, 9 steps) on 16 vCPUs (AMD EPYC).", "r²SCAN+rVV10 single point with band energies (12 atoms, 160 k-points, bands at 229 k-points): 24 s on 16 vCPUs (Intel Xeon).", "r²SCAN+rVV10 single point with density of states (12 atoms, 80 k-points, 640-point k-mesh for the density of states): 25 s on 16 vCPUs (Intel Xeon).", "r²SCAN+rVV10+SOC single point with density of states (12 atoms, 80 k-points, 640-point k-mesh for the density of states): 51 s on 16 vCPUs (AMD EPYC).", "Together these used 89 vCPU-minutes."]}}